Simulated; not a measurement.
{"formula": "Pa2NpO7", "space_group": "R-3m", "property": "Bader charges", "method": {"name": "r²SCAN, with Bader's analysis of the density", "program": "our DFT code", "known_error": "In our tests on over 100 crystals, our DFT code's and VASP's mean charges of an element differed by 0.01 e in the median, and by about 0.3 e at most, in perchlorates, where our DFT code's match a calculation with all the electrons."}, "notes": ["Sites are numbered by element in the order of the structure's list, and are given only where an element's atoms differ by 0.05 e or more.", "A Bader charge is not an oxidation state: in a salt it's usually smaller, and in an alloy it also counts how the atoms share the space.", "Our own script averages the atoms' charges, and gives any maximum of the density on a bond between two like atoms of a non-metal or metalloid to those atoms.", "The values leave out spin–orbit coupling.", "The remaining notes are on the crystal's structure and ground state.", "Few compounds of Pa have been made, so a missing competing phase is likelier than usual.", "A partly filled 5f shell has several states in r²SCAN, and a calculation can end in one that is up to 0.1 eV per atom above the lowest, with another gap and another ranking of the magnetic orders.", "The ground state's moments on neptunium are the spins alone, without the orbital moments that spin–orbit coupling brings. The real moments on neptunium, and their order, may be quite different, or they may vanish.", "r²SCAN puts the filled 5f levels of neptunium too high and the empty ones too low, so the real gap may be much wider than r²SCAN's, as it was by 1.5 to 2 eV in our tests of three dioxides.", "r²SCAN can choose the wrong magnetic order, or give one to a crystal that really has none."], "caution": "The crystal's structure or ground state is in some doubt; see the notes after the results.", "values": {"mean_charges_e": {"Pa": 3.01, "Np": 2.55, "O": -1.22}, "charges_of_unlike_sites_e": {"O1": -1.13, "O2": -1.25, "O3": -1.2, "O4": -1.27}, "mean_basin_volumes_Å3": {"Pa": 15.2, "Np": 15.5, "O": 12.8}}, "structure": {"cell": {"a": 3.865, "c": 31.356}, "sites": [["Pa", "6c", 0, 0, 0.4334], ["Np", "3a", 0, 0, 0], ["O", "3b", 0, 0, 0.5], ["O", "6c", 0, 0, 0.0733], ["O", "6c", 0, 0, 0.2211], ["O", "6c", 0, 0, 0.3584]], "relaxed_in": "r²SCAN", "starting_structure": "a calculated one from the Alexandria database"}, "ground_state": {"method": "r²SCAN", "program": "our DFT code", "energy_above_hull_meV_per_atom": 1, "magnetic_order": "ferromagnetic", "kind_of_order_is_decided_in_this_method": false}, "notes_on_the_results": {"notes": ["The remaining notes are on the crystal's structure and ground state.", "The magnetic order is undecided, since the lowest states are too close to rank with confidence."]}, "run_times": {"this_property": ["Our DFT code, r²SCAN single point with Bader charges (10 atoms, 392 k-points, spin-polarised): 95 s on 4 vCPUs (Intel Xeon)."]}}